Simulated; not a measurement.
{"formula": "Ti3Ir2Pd", "space_group": "P4/mmm", "property": "optical response and colour of a metal", "method": {"name": "r²SCAN", "program": "dft", "known_error": "In our tests on 21 metals, its reflectance near 633 nm missed the measured one by 4 percentage points in the median, but by 19 to 28 in copper, TiN and AuAl₂, and in an earlier test by 38 in VN."}, "notes": ["The spectrum is that of independent particles, without local fields or spin–orbit coupling. The free electrons' damping isn't calculated, but taken as 0.1 eV. The transitions between bands are smeared by 0.1 eV, and their lifetimes, which would smooth peaks and dips, are left out.", "A reflectance is a flat surface's at normal incidence, and the colour is that of its mirror reflection in daylight. They and ε are means over polarisations. The film is free-standing and has that mean ε, and the sunlight is AM1.5G. The sphere is far smaller than the wavelength, and a value for a range is a mean over photon energy. The dip is the lowest clear local minimum from 390 to 750 nm, and its place is only rough.", "These are the figures of the magnetic order that is given, and can change much with that order. The plasma energy and colour can be far off if the moments are false.", "The lowest plasmon is taken as the first energy at which ε₁ rises through zero with an ε₂ under 2, or under 5 if that zero is sharp. The strongest peak of energy loss can lie far higher. Over 8 eV ε₁ often grazes zero, so the plasmon can be many eV wide, and another zero could have counted. Its energy hasn't been tested against measurement.", "The remaining notes are on the crystal's structure and ground state.", "r²SCAN can give a metal moments that are too large, or that the real one lacks, and can choose the wrong order."], "values": {"unscreened_plasma_energy_of_free_electrons_eV": 4.2, "least_unscreened_plasma_energy_over_polarisations_eV": 3.05, "polarisation_of_plasmon_and_onset": "across c", "lowest_plasmon_eV": 11.62, "interband_onset_eV": null, "reflectance_percent": {"450 nm": 51, "550 nm": 52, "633 nm": 50, "650 nm": 51}, "permittivity_at_633_nm": {"ε1": 7.0, "ε2": 20}, "dip_in_reflectance": {"wavelength_nm": 620, "reflectance_percent": 50}, "interband_ε2": {"0.5 eV": 57, "0.75 eV": 61, "1 eV": 41, "1.25 eV": 31, "1.5 eV": 23, "2 eV": 20, "3 eV": 19, "5 eV": 13}, "colour_CIELAB": {"L*": 77, "a*": -2, "b*": 0, "C*": 2}, "sunlight_absorbed_by_an_opaque_piece_percent": 42, "daylight_through_a_10_nm_film_percent": 19, "width_of_hyperbolic_range_eV": 0.0, "absorption_of_a_small_sphere_in_water_um2_per_um3": {"400 to 700 nm": 11, "700 to 1350 nm": 5.1}, "mean_interband_ε2_from_800_to_2500_nm": 42}, "structure": {"cell": {"a": 2.912, "c": 10.711}, "sites": [["Ti", "1a", 0, 0, 0], ["Ti", "2g", 0, 0, 0.323], ["Ir", "2h", 0.5, 0.5, 0.1575], ["Pd", "1d", 0.5, 0.5, 0.5]], "relaxed_in": "r²SCAN", "starting_structure": "a calculated one from the Alexandria database"}, "ground_state": {"method": "r²SCAN", "program": "dft", "energy_above_hull_meV_per_atom": 19, "magnetic_order": "ferromagnetic"}, "notes_on_the_results": {"notes": ["The free electrons' plasma energy is 4.20 eV (4.7 across c and 3.1 along c). The plasmon is given for light polarised across c, where the crystal conducts best. That polarisation's ε₁ first rises through zero at 1.23 eV, but with an ε₂ of 28 that is too damped to count as a plasmon. The lowest zero that is sharp, or has little loss, is the plasmon at 11.62 eV.", "Up to 8 eV, the mean ε₂ of the transitions between bands has a local peak of 26 at 2.4 eV. For light polarised across c, the ε₂ of the transitions between bands is already over 1 at 0.3 eV, the lowest energy that is looked at, so no onset is given. A clear window, in which it stays under 1 just above the plasmon, is looked for only where the plasmon lies under 5 eV.", "The absorption of a small sphere of it in water has no strong, clear peak between 0.5 and 5 eV, but rises to 41 μm² per μm³ by 5 eV. The sphere's plasmon needs ε₁ near −3.5 and a small ε₂.", "From 3.21 eV to 4.35 eV, ε₁ is negative for one polarisation and positive for another, and that is the widest of several such stretches. But to count as hyperbolic it has to be larger in size than ε₂ in both, and no such range is 0.05 eV wide. Within that stretch it comes nearest at 3.52 eV, where ε is −3.1 + 19i across c and 6.4 + 20i along c."]}, "run_times": {"this_property": ["r²SCAN single point with independent-particle optics (6 atoms, 1,152 k-points, 106 bands, k·p interpolation between the k-points, spin-polarised): 2.7 min on 4 vCPUs (AMD EPYC)."]}}